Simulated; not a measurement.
{"material": "amorphous SiO₂/largely crystalline HfO₂ with an oxide layer of 75% W and 25% Lu", "family": "dipole layers between amorphous silica and largely crystalline hafnia", "design": {"dopant": "Lu", "codopant": "W", "share": 75}, "added_cations_1e14_per_cm2": {"Lu": 1.81, "W": 5.44}, "method": "Learned potentials made this structure. NEP89 quenched the two films, and PET-MAD relaxed them, and then, with every mass set to 25 u, melted the middle of the stack at 5000 K, held it at 3200 K for 4.5 ps, cooled it to 1400 K in 9 ps and then to 100 K, and relaxed it. r²SCAN at 500 eV (PAW, Γ point, dipole correction) then relaxed it for up to 12 steps, towards 0.12 eV/Å. Atoms tagged 0 stayed where the potentials put them, and those tagged 2 moved as one body. The undoped stacks' and crystalline oxides' values were calculated beforehand in the DFT code, with the same PAW files. A threshold shift is the vacuum step of a blank, which is the same stack with a layer of HfO₂, less this stack's.", "check_against_measurements": "This method missed its check: for six elements, differences between mean shifts were 0.32 V off, where 0.25 was allowed and predicting no change gives 0.44. That supports a large change's direction, and not its size. The other quantities are unchecked. No measured shift was compared for Lu. No measured shift was compared for W.", "limits": "There is no silicon channel, gate metal or fixed charge, and the layer was put at the interface by hand. The potentials have no explicit long-range electrostatics. PET-MAD's energies favour large dipoles more than r²SCAN's do, so it probably exaggerates differences between layers. The slab's free faces can set its gap. The melt's height is fixed by an assumed volume for each oxide, which the added thickness mostly repeats.", "note": "This is one small glass. Its step scatters from glass to glass by 0.6 to 1.2 V, depending on the layer, so only the mean of many is a prediction. A state's shares are as the DFT code divides it among the atoms, and another division would give other shares.", "zero_of_the_shifts": "The blank only adds HfO₂ to HfO₂, which should shift nothing, yet its vacuum step lies 0.26 ± 0.05 V from that of the stack with no layer, for an unknown cause. So the zero of these shifts is unsure by about that much, and those from the blank were mostly more negative than the measured ones. This layer's mean shift is negative from the blank and positive from the stack with no layer, so the calculation doesn't show which way it moves a threshold.", "threshold_shift_of_all_cells_V": {"mean": -0.038, "standard_error": 0.074, "cells": 126, "mean_from_the_stack_with_no_layer": 0.243}, "r2SCAN": {"vacuum_step_hafnia_less_silica_eV": -1.886, "slab_gap_eV": 2.529, "highest_filled_state_shares": {"O": 0.93, "Si": 0.04, "Hf": 0.0, "W": 0.0, "Lu": 0.03}, "lowest_empty_state_shares": {"O": 0.4, "Si": 0.01, "Hf": 0.01, "W": 0.58, "Lu": 0.0}, "threshold_shift_V": 0.327, "largest_force_left_eV_per_angstrom": 0.696, "dopants": {"Lu": {"effective_coordination_number": 4.54, "oxygen_bond_angstrom": 2.17, "share_of_its_oxygens_on_Si": 0.6, "share_of_its_oxygens_on_Hf": 0.1}, "W": {"effective_coordination_number": 4.18, "oxygen_bond_angstrom": 1.804, "share_of_its_oxygens_on_Si": 0.13, "share_of_its_oxygens_on_Hf": 0.35}}, "Si_O_Si_bridges": 44, "oxygens_on_one_Si": 8, "O_O_bonds": 0}, "structure_from_the_learned_potentials": {"cell_angstrom": [10.5, 10.5, 31.0], "elements": "O O Si O O O O Si Si O O Si O O O Si O O Si Si Si O O Si O O O Si O O Si Si O O O O O Si Si O O O Si Si O O Si O O Si O O O O O O O O O Si O Si Si O O O O Si Si O O Si O Hf O Hf O Hf Hf O O Hf Hf O O O O Hf O O O O O O O Hf O Hf O Hf O Hf O O Hf O O Hf O O O Hf O Hf O O O O O Hf O O O Hf O O O O Hf Hf O Hf Hf Hf O O O Hf O O O O O Hf W O Lu W O O O W O O O O O O W O O O O O O O O Lu W O W O O", "tags": "01110100010100111001001000001100110001001010111011101010000110101111011111221112112122221122211211111212211122222222111112111212122112122221122211111111111111111111111111111", "positions_angstrom": [[2.293, 9.936, 7.474], [7.747, 0.545, 10.334], [4.727, 3.516, 13.601], [3.099, 5.193, 11.09], [10.026, 10.475, 7.679], [7.381, 1.55, 15.586], [7.614, 9.796, 6.37], [3.198, 8.731, 6.88], [0.568, 2.601, 8.947], [5.031, 0.549, 10.774], [9.346, 1.275, 5.582], [5.514, 7.366, 12.436], [1.461, 1.271, 8.955], [9.196, 4.045, 5.714], [2.835, 8.955, 15.04], [6.789, 6.424, 10.0], [4.986, 3.154, 15.148], [6.15, 9.936, 8.526], [1.002, 10.329, 8.374], [6.944, 3.808, 11.624], [3.392, 6.002, 7.756], [3.493, 7.612, 8.032], [5.21, 2.111, 17.354], [0.441, 7.893, 6.079], [5.853, 1.203, 6.564], [0.282, 7.858, 7.721], [1.754, 5.787, 7.822], [6.083, 5.442, 7.021], [7.821, 7.614, 10.282], [6.076, 8.848, 12.609], [0.398, 6.431, 8.531], [9.341, 2.633, 6.503], [7.361, 5.029, 10.675], [3.298, 2.61, 10.372], [2.081, 8.043, 5.807], [0.166, 2.857, 7.405], [4.703, 9.292, 6.398], [2.923, 4.12, 9.914], [6.062, 10.117, 6.909], [10.09, 9.16, 5.498], [9.386, 6.395, 12.366], [6.029, 2.026, 9.025], [3.018, 5.797, 12.579], [9.2, 10.286, 6.274], [0.854, 9.56, 9.808], [1.361, 3.878, 9.535], [0.67, 9.964, 11.379], [9.614, 5.577, 7.936], [9.918, 0.527, 11.657], [4.542, 2.038, 11.191], [9.724, 2.359, 9.799], [6.267, 6.156, 8.464], [3.488, 4.544, 13.516], [4.55, 5.86, 6.555], [1.964, 10.38, 12.203], [10.116, 6.56, 5.567], [7.469, 5.895, 6.248], [5.995, 3.833, 7.025], [8.076, 2.392, 7.483], [6.268, 0.554, 9.687], [4.033, 7.01, 12.978], [9.087, 5.544, 6.359], [8.89, 1.568, 10.919], [3.85, 4.76, 8.726], [0.036, 8.533, 11.947], [1.525, 6.393, 12.656], [5.47, 6.782, 10.922], [0.258, 6.863, 11.747], [6.465, 2.39, 7.507], [8.196, 2.784, 11.764], [0.49, 6.576, 10.134], [7.161, 6.077, 14.742], [6.35, 4.495, 21.871], [7.864, 0.758, 21.365], [4.594, 0.486, 23.492], [8.086, 1.748, 25.071], [1.042, 10.067, 19.718], [1.255, 5.918, 21.364], [9.768, 8.875, 19.897], [6.332, 2.899, 25.5], [9.206, 0.004, 16.85], [6.518, 8.429, 20.255], [9.833, 4.334, 23.969], [5.184, 10.407, 14.912], [4.594, 5.736, 23.487], [9.84, 0.458, 25.446], [1.083, 0.492, 23.488], [4.588, 6.996, 25.069], [8.127, 9.391, 14.488], [7.945, 9.958, 19.795], [9.842, 8.149, 25.498], [8.09, 8.464, 23.685], [4.591, 8.463, 23.68], [6.366, 9.664, 21.895], [8.822, 2.313, 20.865], [4.587, 1.748, 25.072], [3.158, 1.575, 20.754], [4.686, 5.584, 21.239], [5.806, 6.562, 15.514], [2.668, 3.382, 19.978], [6.853, 0.97, 12.896], [1.084, 1.749, 25.07], [1.143, 4.808, 19.699], [1.083, 3.216, 23.679], [1.086, 6.999, 25.065], [0.884, 2.529, 20.81], [8.411, 7.571, 20.677], [9.837, 3.627, 19.866], [6.343, 0.458, 25.443], [4.586, 3.21, 23.677], [2.836, 5.706, 25.431], [9.839, 9.586, 23.972], [8.082, 5.742, 23.488], [2.835, 4.329, 23.966], [8.084, 3.215, 23.681], [1.078, 5.739, 23.485], [0.737, 7.704, 20.709], [2.821, 4.529, 21.845], [3.118, 6.934, 20.892], [9.004, 8.447, 16.35], [5.608, 6.802, 19.15], [2.837, 8.146, 25.497], [9.548, 8.067, 18.154], [4.631, 0.38, 21.358], [9.884, 4.899, 21.766], [6.337, 5.707, 25.444], [6.169, 6.984, 21.564], [6.337, 8.148, 25.502], [2.592, 8.635, 19.917], [6.342, 9.582, 23.974], [8.094, 0.491, 23.49], [1.17, 0.677, 21.374], [7.922, 5.711, 21.348], [6.335, 4.333, 23.971], [0.38, 8.214, 15.761], [9.834, 2.9, 25.498], [2.837, 0.457, 25.439], [8.088, 6.996, 25.073], [2.836, 2.898, 25.496], [2.724, 9.77, 21.819], [9.845, 10.139, 21.759], [1.089, 8.466, 23.675], [9.833, 5.708, 25.441], [2.84, 9.582, 23.972], [2.095, 7.861, 16.264], [8.43, 6.806, 15.355], [3.268, 0.066, 13.809], [6.294, 3.512, 16.519], [7.264, 4.501, 15.258], [1.972, 7.986, 18.115], [10.073, 2.29, 15.433], [3.463, 1.539, 17.072], [4.182, 7.952, 17.085], [7.766, 3.031, 17.463], [2.369, 6.24, 15.814], [5.633, 3.168, 10.964], [3.253, 0.042, 17.883], [4.228, 2.092, 12.835], [5.632, 7.065, 17.321], [6.161, 4.085, 13.065], [2.761, 1.369, 15.44], [6.096, 1.569, 20.981], [6.93, 8.281, 17.339], [2.512, 2.725, 17.999], [10.104, 2.396, 18.186], [8.352, 4.889, 19.625], [6.826, 6.565, 13.209], [8.28, 8.189, 12.243], [9.158, 1.791, 16.772], [4.332, 4.359, 19.749], [6.862, 0.214, 14.42], [5.689, 4.926, 17.363], [4.604, 9.333, 19.978]]}, "structure_after_r2SCAN": {"cell_angstrom": [10.5, 10.5, 31.0], "elements": "O O Si O O O O Si Si O O Si O O O Si O O Si Si Si O O Si O O O Si O O Si Si O O O O O Si Si O O O Si Si O O Si O O Si O O O O O O O O O Si O Si Si O O O O Si Si O O Si O Hf O Hf O Hf Hf O O Hf Hf O O O O Hf O O O O O O O Hf O Hf O Hf O Hf O O Hf O O Hf O O O Hf O Hf O O O O O Hf O O O Hf O O O O Hf Hf O Hf Hf Hf O O O Hf O O O O O Hf W O Lu W O O O W O O O O O O W O O O O O O O O Lu W O W O O", "tags": "01110100010100111001001000001100110001001010111011101010000110101111011111221112112122221122211211111212211122222222111112111212122112122221122211111111111111111111111111111", "positions_angstrom": [[2.293, 9.936, 7.474], [7.71, 0.542, 10.36], [4.639, 3.454, 13.587], [3.093, 5.182, 11.08], [10.026, 10.475, 7.679], [6.986, 1.094, 15.804], [7.614, 9.796, 6.37], [3.198, 8.731, 6.88], [0.568, 2.601, 8.947], [4.988, 0.513, 10.751], [9.346, 1.275, 5.582], [5.459, 7.386, 12.413], [1.461, 1.271, 8.955], [9.196, 4.045, 5.714], [2.137, 9.084, 15.384], [6.761, 6.401, 10.014], [4.75, 3.01, 15.147], [6.15, 9.936, 8.526], [1.002, 10.329, 8.374], [6.891, 3.746, 11.666], [3.392, 6.002, 7.756], [3.493, 7.612, 8.032], [4.428, 2.508, 17.581], [0.441, 7.893, 6.079], [5.853, 1.203, 6.564], [0.282, 7.858, 7.721], [1.754, 5.787, 7.822], [6.083, 5.442, 7.021], [7.819, 7.56, 10.33], [6.103, 8.834, 12.624], [0.398, 6.431, 8.531], [9.341, 2.633, 6.503], [7.249, 4.986, 10.714], [3.276, 2.594, 10.351], [2.081, 8.043, 5.807], [0.166, 2.857, 7.405], [4.703, 9.292, 6.398], [2.916, 4.107, 9.904], [6.062, 10.117, 6.909], [10.09, 9.16, 5.498], [9.362, 6.361, 12.393], [6.029, 2.026, 9.025], [2.99, 5.807, 12.552], [9.2, 10.286, 6.274], [0.863, 9.564, 9.817], [1.35, 3.883, 9.534], [0.636, 9.939, 11.387], [9.614, 5.577, 7.936], [9.889, 0.5, 11.652], [4.464, 1.973, 11.214], [9.721, 2.341, 9.806], [6.267, 6.156, 8.464], [3.488, 4.587, 13.514], [4.55, 5.86, 6.555], [1.889, 10.346, 12.278], [10.116, 6.56, 5.567], [7.469, 5.895, 6.248], [5.995, 3.833, 7.025], [8.076, 2.392, 7.483], [6.243, 0.554, 9.69], [3.953, 7.072, 12.916], [9.087, 5.544, 6.359], [8.87, 1.553, 10.923], [3.85, 4.76, 8.726], [0.004, 8.498, 11.933], [1.485, 6.353, 12.649], [5.432, 6.829, 10.896], [0.222, 6.829, 11.744], [6.465, 2.39, 7.507], [8.17, 2.755, 11.78], [0.47, 6.561, 10.134], [6.811, 6.107, 14.82], [5.348, 3.945, 22.516], [6.867, 0.226, 21.981], [3.574, -0.054, 24.098], [7.066, 1.208, 25.677], [0.104, 9.474, 20.297], [0.238, 5.344, 21.946], [8.782, 8.347, 20.443], [5.312, 2.359, 26.106], [8.893, -0.157, 17.102], [5.565, 7.985, 20.742], [8.812, 3.794, 24.574], [4.82, 10.186, 14.692], [3.573, 5.196, 24.092], [8.819, -0.083, 26.051], [0.063, -0.049, 24.093], [3.568, 6.455, 25.674], [7.964, 9.223, 14.58], [6.982, 9.484, 20.368], [8.822, 7.609, 26.104], [7.069, 7.924, 24.291], [3.571, 7.923, 24.285], [5.361, 9.103, 22.508], [7.811, 1.788, 21.502], [3.567, 1.208, 25.677], [2.157, 1.024, 21.347], [3.622, 4.894, 21.903], [5.4, 6.712, 15.409], [1.638, 2.796, 20.502], [6.848, 0.922, 13.054], [0.064, 1.209, 25.676], [0.13, 4.235, 20.297], [0.063, 2.675, 24.284], [0.065, 6.459, 25.671], [-0.132, 1.916, 21.316], [7.425, 7.073, 21.282], [8.817, 3.086, 20.46], [5.323, -0.082, 26.048], [3.566, 2.67, 24.282], [1.815, 5.166, 26.036], [8.819, 9.046, 24.577], [7.062, 5.201, 24.094], [1.814, 3.789, 24.572], [7.063, 2.674, 24.286], [0.058, 5.199, 24.091], [-0.249, 7.074, 21.121], [1.758, 3.911, 22.447], [2.116, 6.318, 21.496], [8.55, 8.355, 16.669], [5.512, 7.07, 18.949], [1.816, 7.606, 26.102], [8.643, 7.886, 18.544], [3.622, -0.176, 21.961], [8.865, 4.364, 22.359], [5.317, 5.166, 26.05], [5.046, 6.288, 21.624], [5.316, 7.608, 26.107], [1.636, 8.018, 20.51], [5.322, 9.041, 24.58], [7.074, -0.049, 24.095], [0.184, 0.095, 21.954], [6.89, 5.183, 21.89], [5.315, 3.793, 24.576], [-0.058, 7.914, 16.344], [8.814, 2.36, 26.104], [1.816, -0.083, 26.044], [7.068, 6.456, 25.678], [1.815, 2.358, 26.102], [1.729, 9.195, 22.433], [8.857, 9.58, 22.336], [0.068, 7.926, 24.28], [8.813, 5.167, 26.046], [1.819, 9.042, 24.577], [1.72, 7.809, 16.637], [8.037, 6.73, 15.603], [2.827, 0.098, 14.127], [5.692, 3.682, 16.639], [6.781, 4.564, 15.411], [1.622, 7.698, 18.539], [9.629, 2.27, 15.957], [2.825, 1.609, 17.413], [3.723, 8.127, 17.171], [7.101, 2.983, 17.499], [2.091, 6.273, 16.006], [5.593, 3.074, 11.02], [3.022, 0.035, 18.041], [4.083, 2.065, 12.836], [5.262, 7.343, 17.185], [6.118, 3.97, 13.125], [2.306, 1.495, 15.716], [5.088, 1.023, 21.644], [6.448, 8.643, 16.97], [1.597, 2.373, 18.48], [9.091, 2.077, 18.702], [7.305, 4.327, 20.216], [6.682, 6.511, 13.242], [8.267, 8.148, 12.305], [8.509, 1.599, 17.035], [3.311, 3.805, 20.331], [6.582, -0.071, 14.417], [5.129, 5.186, 17.371], [3.603, 8.799, 20.569]]}, "run_times": ["melt and quench of 2 cells with the learned potential PET-MAD, 64 runs (173 atoms): 2,756 to 6,761 s each on 4 vCPUs (AMD EPYC, Intel Xeon).", "r²SCAN relaxation, 127 runs (173 atoms): 136 to 1,190 s each on 16 vCPUs (AMD EPYC, Intel Xeon).", "HSE06 single point, 4 runs (173 atoms): 491 to 932 s each on 16 vCPUs (AMD EPYC, Intel Xeon)."]}